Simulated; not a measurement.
{"property": "core-level binding energies and their shifts (XPS)", "surface": "bare Mo(110)", "species": "What this step leaves on the surface.", "step": "Ligand's decomposition on a metal, on bare Mo(110): first NMe₂ is adsorbed alone; and in this step it breaks at its C–H bond", "equation": "NMe₂* → MeN=CH₂* + H*", "notation": "A star marks what is bound to the surface.", "molecules": ["HNMe₂, dimethylamine"], "structure_from": "r²SCAN+rVV10 in our DFT code relaxed it, after a search with a learned potential. In that functional the step's energy is -0.92 eV, where a negative one is downhill. That doesn't show that the step occurs, and the product may have lower forms.", "series": ["Core levels after a step on several surfaces: first NMe₂ is adsorbed alone; and in this step it breaks at its C–H bond, changing the surface", "Core levels after a step on bare Mo(110): first L is adsorbed alone; and in this step it breaks at its C–H bond, changing the ligand L"], "slab": "The slab was cut from the bulk crystal, with 4 atomic layers. The lowest 2 are held at the bulk's places. Here its cell has 64 Mo, 2 C, N and 6 H in all, on 1.12 nm², which makes 0.89 of the added species per nm².", "definition": "A binding energy is the energy that takes one electron out of that atom's core shell, with the other electrons relaxed and the nuclei held, as in the main line of an X-ray photoelectron spectrum (XPS). It counts from the Fermi level. For a shift from a gas, the clean face's work function is added. A shift is this line less the other, so that a positive one is a higher binding energy. Its initial-state part is the change in the depth of the shell's Kohn–Sham level without a hole, and its final-state part is the rest, which is negative where the hole is better screened. Satellites, multiplets and vibrations are left out.", "method": "Plane-wave PAW DFT in VASP 6.6.1, in r²SCAN, RPBE and PBEsol, all on that one structure, with a cutoff of 450 eV, real-space projectors, Gaussian smearing of 0.15 eV, a Γ-centred 3×3 mesh, and the Coulomb kernel cut off across the vacuum. The PAW files are Mo_sv, C, N_GW and H. Each energy is the difference of two self-consistent total energies, with and without the hole (ΔSCF). The hole is spherical and has no spin, and the rest of the core is frozen. The runs have no spin. The electron goes to the Fermi level. Our own classical correction, for a charge and its mirror image with the calculated dipole, takes out the repulsion of the hole's periodic images. Charges are Bader's, from critic2, and count the hole's own. They're only a rough guide to a shift, since a hole makes its atom's basin swell, and the border between two atoms of one element moves easily. So a species' gain of Bader electrons overstates what the hole draws from the slab, most of all where its atom is bonded to the surface. A bond here is a distance within about 0.4 Å of the sum of two covalent radii.", "scale": "The calculation gives only differences, so each functional is made to match one measured line of each element, which no shift depends on: N 1s at 405.52 eV in NH3 gas (as given by Jana and Herbert, 2023); C 1s at 290.84 eV in CH4 gas (as given by Wang and Chong, 2025); Mo 3d5/2 at 227.9 eV from the Fermi level in molybdenum (as given by the X-Ray Data Booklet).", "known_errors": "Our lab check was on faces of metals, clean and with atoms or small molecules. r²SCAN missed 19 measured shifts of the substrate's own top atoms by 0.07 eV on average, or 20% of their mean size (RPBE by 0.06 eV and PBEsol by 0.06 eV), and by 0.1 at most, and had the right sign in 15 of the 15 of 0.2 eV or more. It missed 34 binding energies by 0.20 eV on average, or 0.05% (RPBE by 0.26 eV and PBEsol by 0.27 eV), and by 0.7 at most. In a change of those from one species or surface to another it missed by 0.29 eV, or 23% of the changes' mean size. That met our own marks. It had no case like this one, with such a species on this sort of substrate, so these values' errors may be larger. On the molecules by which we chose the PAW files, r²SCAN's shifts differed on average from those of all-electron PySCF, whose whole core relaxes, by 0.04 eV for N (1%; 8 molecules; 0.02 eV in the final-state part alone), 0.05 eV for C (1%; 10 molecules; 0.03 eV in the final-state part alone) and 0.17 eV for Mo (3%; 4 molecules; 0.04 eV in the final-state part alone). In tests on Al, Cu or Ru, a line moved by 0.02 eV on average and 0.07 at most with the holes twice as far apart, at the same coverage (6 holes, in PBEsol); by 0.01 eV on average and 0.02 at most with a finer k-mesh (6 holes, in PBEsol); by 0.04 eV on average and 0.14 at most with a cutoff of 600 eV and exact projectors (6 holes, in r²SCAN). At the top of a tall species the holes' distance moved one by 0.11 eV. No thicker slab of a metal was tested. No shift of a surface species from a free molecule was checked against measurements, and such a one also has the error of the face's vacuum level. The lines are for this coverage, and include the field of the species in the other cells. In three PBEsol tests outside metals, a quarter of the coverage moved a line by 0.14 to 0.37 eV, or 14 to 27% of the species' change to the vacuum level. A line also depends on its structure: bonds 0.02 Å shorter moved one molecule's Hf 4f by 0.22 eV.", "substrate": {"about": "Its own lines are of a hole in a supercell of 64 atoms of the bulk crystal, at the slab's calculated lattice. The scales' crystals have lattices of their own, so even a pure metal's line can differ a little from the one that sets its scale.", "binding_energy_eV": {"Mo 3d5/2": {"r²SCAN": 227.9, "RPBE": 227.9, "PBEsol": 227.9}}, "clean_face's_work_function_eV": {"r²SCAN": 4.63, "RPBE": 4.45, "PBEsol": 4.74}, "work_function_with_the_species_in_r²SCAN_eV": 4.1}, "lines": [{"line": "N 1s", "atom": "N1", "which_is": "N in C2H5N, bonded to 2 C, and to 2 Mo of the surface", "atoms_like_it_with_itself": 1, "bond_lengths_ang": {"C": [1.45, 1.46], "surface Mo": [2.1, 2.2]}, "height_over_the_clean_face's_outermost_heavy_atom_ang": 1.7, "binding_energy_eV": {"r²SCAN": 398.38, "RPBE": 398.45, "PBEsol": 398.62}, "shifts": [{"from": "free HNMe2's N bonded to H and 2 C", "eV": {"r²SCAN": -1.85, "RPBE": -1.94, "PBEsol": -1.61}, "initial-state_part_in_r²SCAN_eV": 2.08, "final-state_part_in_r²SCAN_eV": -3.93}], "in_r²SCAN": {"bader_charge_without_and_with_the_hole_e": [-1.25, -1.22], "species'_gain_of_bader_electrons_with_the_hole": 0.66, "correction_for_the_hole's_images_already_included_eV": -0.01}}, {"line": "C 1s", "atom": "C2", "which_is": "C in C2H5N, bonded to 2 H and N, and to 3 Mo of the surface", "atoms_like_it_with_itself": 1, "bond_lengths_ang": {"H": [1.1, 1.15], "N": [1.45], "surface Mo": [2.3, 2.47, 2.5]}, "height_over_the_clean_face's_outermost_heavy_atom_ang": 1.8, "binding_energy_eV": {"r²SCAN": 284.9, "RPBE": 284.95, "PBEsol": 285.05}, "shifts": [{"from": "free HNMe2's C bonded to 3 H and N", "eV": {"r²SCAN": -1.87, "RPBE": -1.95, "PBEsol": -1.62}, "initial-state_part_in_r²SCAN_eV": 2.02, "final-state_part_in_r²SCAN_eV": -3.89}], "in_r²SCAN": {"bader_charge_without_and_with_the_hole_e": [-0.1, -0.88], "species'_gain_of_bader_electrons_with_the_hole": 0.69, "correction_for_the_hole's_images_already_included_eV": 0.0}}, {"line": "C 1s", "atom": "C3", "which_is": "C in C2H5N, bonded to 3 H and N", "atoms_like_it_with_itself": 1, "bond_lengths_ang": {"H": [1.09, 1.09, 1.1], "N": [1.46]}, "height_over_the_clean_face's_outermost_heavy_atom_ang": 3.0, "binding_energy_eV": {"r²SCAN": 285.43, "RPBE": 285.43, "PBEsol": 285.37}, "shifts": [{"from": "free HNMe2's C bonded to 3 H and N", "eV": {"r²SCAN": -1.34, "RPBE": -1.48, "PBEsol": -1.3}, "initial-state_part_in_r²SCAN_eV": 1.25, "final-state_part_in_r²SCAN_eV": -2.59}], "in_r²SCAN": {"bader_charge_without_and_with_the_hole_e": [0.34, -0.78], "species'_gain_of_bader_electrons_with_the_hole": 0.51, "correction_for_the_hole's_images_already_included_eV": -0.05}}, {"line": "Mo 3d5/2", "atom": "Mo4", "which_is": "surface Mo bonded to H and 10 Mo, and to C of the species", "atoms_like_it_with_itself": 2, "bond_lengths_ang": {"H": [2.04], "Mo": "2.65 to 3.20", "species C": [2.3]}, "height_over_the_clean_face's_outermost_heavy_atom_ang": 0.0, "binding_energy_eV": {"r²SCAN": 227.74, "RPBE": 227.72, "PBEsol": 227.72}, "shifts": [{"from": "the substrate's own line", "eV": {"r²SCAN": -0.16, "RPBE": -0.17, "PBEsol": -0.18}, "initial-state_part_in_r²SCAN_eV": -0.02, "final-state_part_in_r²SCAN_eV": -0.14}], "in_r²SCAN": {"bader_charge_without_and_with_the_hole_e": [0.15, -0.29], "range_of_the_like_atoms'_initial-state_shifts_from_this_one_eV": [0.0, 0.12], "correction_for_the_hole's_images_already_included_eV": 0.0}}, {"line": "Mo 3d5/2", "atom": "Mo5", "which_is": "surface Mo bonded to H and 10 Mo", "atoms_like_it_with_itself": 2, "bond_lengths_ang": {"H": [1.91], "Mo": "2.65 to 3.14"}, "height_over_the_clean_face's_outermost_heavy_atom_ang": 0.0, "binding_energy_eV": {"r²SCAN": 227.75, "RPBE": 227.73, "PBEsol": 227.72}, "shifts": [{"from": "the substrate's own line", "eV": {"r²SCAN": -0.15, "RPBE": -0.17, "PBEsol": -0.18}, "initial-state_part_in_r²SCAN_eV": -0.05, "final-state_part_in_r²SCAN_eV": -0.1}], "in_r²SCAN": {"bader_charge_without_and_with_the_hole_e": [0.12, -0.33], "range_of_the_like_atoms'_initial-state_shifts_from_this_one_eV": [0.0, 0.06], "correction_for_the_hole's_images_already_included_eV": 0.0}}, {"line": "Mo 3d5/2", "atom": "Mo6", "which_is": "surface Mo bonded to 10 Mo, and to N and C of the species", "atoms_like_it_with_itself": 1, "bond_lengths_ang": {"Mo": "2.66 to 3.20", "species N": [2.1], "species C": [2.47]}, "height_over_the_clean_face's_outermost_heavy_atom_ang": 0.1, "binding_energy_eV": {"r²SCAN": 227.91, "RPBE": 227.88, "PBEsol": 227.88}, "shifts": [{"from": "the substrate's own line", "eV": {"r²SCAN": 0.02, "RPBE": -0.01, "PBEsol": -0.01}, "initial-state_part_in_r²SCAN_eV": 0.12, "final-state_part_in_r²SCAN_eV": -0.1}], "in_r²SCAN": {"bader_charge_without_and_with_the_hole_e": [0.31, -0.14], "correction_for_the_hole's_images_already_included_eV": 0.0}}, {"line": "Mo 3d5/2", "atom": "Mo7", "which_is": "surface Mo bonded to 10 Mo, and to N of the species", "atoms_like_it_with_itself": 1, "bond_lengths_ang": {"Mo": "2.65 to 3.18", "species N": [2.2]}, "height_over_the_clean_face's_outermost_heavy_atom_ang": 0.1, "binding_energy_eV": {"r²SCAN": 227.82, "RPBE": 227.8, "PBEsol": 227.8}, "shifts": [{"from": "the substrate's own line", "eV": {"r²SCAN": -0.07, "RPBE": -0.1, "PBEsol": -0.09}, "initial-state_part_in_r²SCAN_eV": 0.05, "final-state_part_in_r²SCAN_eV": -0.12}], "in_r²SCAN": {"bader_charge_without_and_with_the_hole_e": [0.25, -0.19], "correction_for_the_hole's_images_already_included_eV": 0.0}}], "agreement_of_the_functionals": {"shifts_whose_sign_they_agree_on": 5, "shifts_whose_sign_they_disagree_on": 0, "other_shifts_within_0.1_eV_of_zero_in_one_or_more": 2, "their_mean_span": "0.14 eV, or 17% of the shifts' mean size"}, "clean_face's_top_atoms'_binding_energies_in_r²SCAN_eV": ["Mo bonded to 10 Mo, 0.0 Å deep: 227.71", "Mo bonded to 14 Mo, 2.1 Å deep: 228.03"], "structure": {"about": "In Å, with z along the outward normal. The atoms with lines are numbered, and the rest of the species and the slab's nearest atoms follow.", "cell_ang": [[10.891, 0.0, 0.0], [-3.63, 10.268, 0.0], [0.0, 0.0, 21.0]], "atoms": ["N1 0.00 0.00 0.00", "C2 -0.50 1.35 0.03", "C3 0.01 -0.70 1.28", "Mo4 0.62 2.32 -1.73", "Mo5 -3.06 4.84 -1.71", "Mo6 -1.26 -0.27 -1.66", "Mo7 1.48 -0.34 -1.60", "H -0.98 -0.66 1.75", "H 0.28 -1.75 1.12", "H 0.74 -0.26 1.96", "H 0.34 2.10 0.28", "H -1.24 1.54 0.82", "H -1.79 3.95 -0.59", "Mo -2.13 2.25 -1.65", "Mo 1.50 3.59 -3.88", "Mo -3.97 3.56 -3.85", "Mo 2.34 -2.84 -1.73", "Mo -2.16 6.13 -3.87", "Mo 3.29 2.27 -1.72", "Mo -0.34 0.99 -3.86", "Mo -3.98 7.37 -1.75", "Mo 4.18 -0.28 -1.72", "Mo -3.96 -0.28 -1.73", "Mo -0.34 4.85 -1.72", "Mo 0.55 -1.56 -3.85", "Mo -2.18 -1.58 -3.88", "Mo -5.80 4.84 -1.72", "Mo 2.38 1.00 -3.84", "Mo -1.25 3.56 -3.85", "Mo 2.39 4.85 -1.73", "Mo -4.88 6.13 -3.86", "Mo -3.07 0.99 -3.86", "Mo 3.28 -1.56 -3.85", "Mo -4.87 2.28 -1.73", "Mo -3.07 -2.83 -1.73"]}, "run_times": ["the ground state of a slab in VASP, in PBEsol and then RPBE and then r²SCAN (73 atoms): 3,640 s on 16 vCPUs (AMD EPYC).", "a core hole of a slab in VASP, in PBEsol and then RPBE and then r²SCAN, 7 runs (73 atoms): 1,915 to 3,624 s each on 16 vCPUs (AMD EPYC, Intel Xeon)."]}